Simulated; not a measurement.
{"formula": "CaLa2Ag9", "space_group": "R-3m", "property": "plasma frequency and Fermi velocity", "method": {"name": "r²SCAN", "program": "The DFT code and BoltzTraP2 26.3.1", "known_error": "In our tests on 28 metals, its plasma frequencies missed the measured ones by 13% in the median and were mostly too high, most of all in the magnets Fe and FeSn, at 1.7 and 2.6 times the measured."}, "notes": ["BoltzTraP2 interpolated the bands from 1513 irreducible k-points. The sums over the Fermi surface are at 300 K, without spin–orbit coupling. The plasma frequency is Drude's, unscreened. All electrons are taken to have one mean free path λ, which isn't calculated. Correlations that make electrons heavier are left out."], "values": {"plasma_frequency_eV": 3.24, "rms_fermi_velocity_1e5_m_per_s": 3.78, "resistivity_times_mean_free_path_1e-16_ohm_m2": 19.5, "lowest_plasma_frequency_eV": 2.63, "highest_plasma_frequency_eV": 3.51, "resistivity_times_mean_free_path_along_best_axis_1e-16_ohm_m2": 16.6, "resistivity_times_mean_free_path_along_worst_axis_1e-16_ohm_m2": 30.0}, "structure": {"cell": {"a": 5.68, "c": 28.145}, "sites": [["Ca", "3a", 0, 0, 0], ["La", "6c", 0, 0, 0.1436], ["Ag", "3b", 0, 0, 0.5], ["Ag", "6c", 0, 0, 0.3327], ["Ag", "18h", 0.1665, 0.8335, 0.2511]], "relaxed_in": "r²SCAN", "starting_structure": "a calculated one from the Alexandria database"}, "ground_state": {"method": "r²SCAN", "program": "dft", "energy_above_hull_meV_per_atom": 75, "magnetic_order": "none"}, "notes_on_the_results": {"notes": ["The plasma frequency is 3.51 eV in the ab plane and 2.63 along c, with a root mean square of 3.24. On their own k-mesh, these sums have 0.62 states per eV and atom at the Fermi level.", "The resistivity times λ is 16.6 × 10⁻¹⁶ Ω m² in the ab plane and 30.0 along c, with a harmonic mean of 19.5."]}, "run_times": {"this_property": ["r²SCAN single point with band energies (12 atoms, 196 k-points, bands at 35 k-points): 45 s on 4 vCPUs (Intel Xeon).", "r²SCAN single point with band energies, 9 runs (12 atoms, 196 k-points): from 13 s (bands at 98 k-points) to 78 s (bands at 320 k-points) on 16 vCPUs, summing to 7.3 min.", "BoltzTraP2, band interpolation and Boltzmann transport, 5 runs (12 atoms, 6 bands): from 2 s (35 irreducible k-points) to 16 s (1,513 irreducible k-points) on 4 vCPUs (AMD EPYC), summing to 32 s.", "Together these used 2.0 vCPU-hours."]}}